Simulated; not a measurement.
{"material": "β-Al₀.₅In₀.₂₅Ga₁.₂₅O₃/β-AlGaO₃ on β-Ga₂O₃(010)", "family": "junctions of β-Ga₂O₃'s alloys", "design": {"substrate": "beta-Ga2O3", "face": "010", "first": "beta-Al0.5In0.25Ga1.25O3", "second": "beta-AlGaO3"}, "junction": "β-Al₀.₅In₀.₂₅Ga₁.₂₅O₃/β-AlGaO₃ on β-Ga₂O₃(010)", "structure": "β-gallia", "substrate": "β-Ga₂O₃", "face": "(010)", "method": {"program": "dft", "version": "0.2.0 for most permittivities and relaxations of superlattices", "settings": "PAW at 520 eV. Each layer is relaxed in r²SCAN as a strained bulk crystal. Its band edges are those of a dielectric-dependent hybrid, which is PBE0 with its share of exact exchange set once to the inverse of the layer's electronic permittivity in r²SCAN. r²SCAN adds the shifts from a finer k-mesh and from spin–orbit coupling. The potentials at the atoms of an r²SCAN superlattice line up the two layers, whose middles are held while the interfaces relax, and the barriers are the mean of its two interfaces'."}, "check_against_measurements": {"summary": "The barrier for electrons was compared with 10 measured junctions of β-(Al,Ga)₂O₃ on β-Ga₂O₃ (Bhuiyan et al., 2020, 2021 and 2023; Wakabayashi et al., 2018), each a valence offset from photoemission plus measured gaps, with up to 52% Al, which was rounded to eighths. Its mean error was 0.07 eV in a value and 0.12 eV in a change between two junctions, but nine of the ten come from one laboratory and are uncertain by 0.15 to 0.2 eV, and four are on (100), which isn't offered here since its calculated value depends by up to 0.2 eV on where the alloy's cell is cut. The barrier for holes, on which the type of alignment rests, failed its check, and the face's effect, alloys with In or more Al, other substrates and the gaps are unchecked.", "properties": {"barrier for electrons": {"bar": "met", "least_change_taken_as_resolved": "0.2 eV"}}, "failed": {"barrier for holes": "an error in a change of 0.133 eV, against a bar of 0.06 and 0.125 for predicting no change"}}, "warnings": "An alloy is one small ordered cell, the interfaces are undoped, and the atoms don't vibrate. Whether a layer could be grown, or would relax its strain, separate or take another structure, is untested.", "definitions": "The barrier for electrons is the second layer's conduction edge less the first's, and that for holes is the first's valence edge less the second's. Of the four methods, the last is the result, and the only one that the check against measurements speaks of. The substrate only sets the lattice in the plane. Strain is positive under tension, against a lattice that in an alloy is interpolated linearly between calculated ones.", "barriers_from_the_first_layer_into_the_second_eV": {"r²SCAN": {"electrons": 0.777, "holes": -0.092}, "HSE06": {"electrons": 0.776, "holes": -0.049}, "dielectric-dependent hybrid": {"electrons": 0.854, "holes": 0.09}, "that hybrid with spin–orbit coupling": {"electrons": 0.854, "holes": 0.09}}, "calculated_alignment": "between straddling and staggered, as one barrier is under 0.1 eV", "layers": [{"material": "β-Al₀.₅In₀.₂₅Ga₁.₂₅O₃", "is_an_ordered_model_of_an_alloy": true, "strains_along_the_cell_vectors_in_the_plane_percent": [-0.09, -0.57], "principal_strains_in_the_plane_percent": [-0.87, 0.04], "strain_along_the_growth_percent": 0.02, "mean_bonds_A": {"In–O": 2.13, "Ga–O": 1.994, "Al–O": 1.953, "Ga–O in tetrahedra": 1.843}, "electronic_permittivity_r2scan": 3.59, "share_of_exact_exchange": 0.279, "orbitals_of_the_edges_r2scan": {"valence": {"O 2p": 0.983, "Ga 3d": 0.01}, "conduction": {"O 2s": 0.295, "O 2p": 0.065, "In 5s": 0.134, "Ga 4s": 0.417, "Ga 4p": 0.007, "Al 3s": 0.076}}, "gap_eV": {"r²SCAN": 3.052, "HSE06": 4.154, "dielectric-dependent hybrid": 5.17, "that hybrid with spin–orbit coupling": 5.172}, "structure_before_relaxing_A": {"symbols": ["O", "O", "O", "O", "O", "O", "O", "O", "O", "O", "O", "O", "In", "Ga", "Al", "Al", "Ga", "Ga", "Ga", "Ga"], "cell": [[5.809, 0.0, 0.0], [-2.925066, 11.899769, 0.0], [0.0, 0.0, 3.061664]], "positions": [[0.156354, 1.963462, 0.0], [2.764431, 2.05866, 0.0], [0.04208, 5.902285, 0.0], [2.841854, 5.997484, 0.0], [0.119503, 9.841109, 0.0], [2.72758, 9.936307, 0.0], [4.304387, 0.047599, 1.530832], [1.582036, 3.891225, 1.530832], [4.190113, 3.986423, 1.530832], [-1.306179, 7.913346, 1.530832], [1.301898, 8.008545, 1.530832], [-1.420453, 11.85217, 1.530832], [2.990452, 4.045922, 0.0], [-0.106518, 7.853848, 0.0], [1.356015, 1.903963, 1.530832], [1.527919, 9.995806, 1.530832], [4.354899, 1.070979, 0.0], [-1.470965, 10.82879, 0.0], [-0.008432, 4.878905, 1.530832], [2.892366, 7.020864, 1.530832]]}, "structure_after_relaxing_A": {"symbols": ["O", "O", "O", "O", "O", "O", "O", "O", "O", "O", "O", "O", "In", "Ga", "Al", "Al", "Ga", "Ga", "Ga", "Ga"], "cell": [[5.809, 0.0, 0.0], [-2.925066, 11.899769, 0.0], [0.0, 0.0, 3.05456]], "positions": [[0.168385, 1.797324, 0.0], [2.676492, 1.885852, -0.0], [0.101921, 5.971237, 0.0], [2.877726, 6.171885, 0.0], [0.150433, 9.895926, 0.0], [2.669396, 9.965384, -0.0], [4.296772, -0.034279, 1.52728], [1.455451, 3.747541, 1.52728], [4.353559, 3.930125, 1.52728], [-1.253435, 7.993791, 1.52728], [1.32142, 8.135084, 1.52728], [-1.465268, 11.826203, 1.52728], [2.962208, 4.046652, -0.0], [-0.058073, 7.921743, 0.0], [1.294874, 1.770727, 1.52728], [1.508386, 10.041201, 1.52728], [4.322955, 0.992035, -0.0], [-1.496774, 10.805532, -0.0], [0.034747, 4.939457, 1.52728], [2.918167, 7.19427, 1.52728]]}}, {"material": "β-AlGaO₃", "is_an_ordered_model_of_an_alloy": true, "strains_along_the_cell_vectors_in_the_plane_percent": [1.66, 1.85], "principal_strains_in_the_plane_percent": [1.64, 1.93], "strain_along_the_growth_percent": -1.58, "mean_bonds_A": {"Al–O": 1.942, "Ga–O in tetrahedra": 1.854}, "electronic_permittivity_r2scan": 3.37, "share_of_exact_exchange": 0.297, "orbitals_of_the_edges_r2scan": {"valence": {"O 2p": 0.981, "Ga 4p": 0.008}, "conduction": {"O 2s": 0.3, "O 2p": 0.061, "Al 3s": 0.198, "Ga 4s": 0.422, "Ga 4p": 0.018}}, "gap_eV": {"r²SCAN": 3.737, "HSE06": 4.881, "dielectric-dependent hybrid": 6.115, "that hybrid with spin–orbit coupling": 6.116}, "structure_before_relaxing_A": {"symbols": ["O", "O", "O", "O", "O", "O", "O", "O", "O", "O", "O", "O", "Al", "Al", "Al", "Al", "Ga", "Ga", "Ga", "Ga"], "cell": [[5.809, 0.0, 0.0], [-2.925066, 11.899769, 0.0], [0.0, 0.0, 2.942612]], "positions": [[0.156354, 1.963462, 0.0], [2.764431, 2.05866, 0.0], [0.04208, 5.902285, 0.0], [2.841854, 5.997484, 0.0], [0.119503, 9.841109, 0.0], [2.72758, 9.936307, 0.0], [4.304387, 0.047599, 1.471306], [1.582036, 3.891225, 1.471306], [4.190113, 3.986423, 1.471306], [-1.306179, 7.913346, 1.471306], [1.301898, 8.008545, 1.471306], [-1.420453, 11.85217, 1.471306], [2.990452, 4.045922, 0.0], [-0.106518, 7.853848, 0.0], [1.356015, 1.903963, 1.471306], [1.527919, 9.995806, 1.471306], [4.354899, 1.070979, 0.0], [-1.470965, 10.82879, 0.0], [-0.008432, 4.878905, 1.471306], [2.892366, 7.020864, 1.471306]]}, "structure_after_relaxing_A": {"symbols": ["O", "O", "O", "O", "O", "O", "O", "O", "O", "O", "O", "O", "Al", "Al", "Al", "Al", "Ga", "Ga", "Ga", "Ga"], "cell": [[5.809, 0.0, 0.0], [-2.925066, 11.899769, 0.0], [0.0, 0.0, 2.927117]], "positions": [[0.203395, 1.934882, 0.0], [2.757639, 2.091436, -0.0], [0.047462, 5.9645, 0.0], [2.836473, 5.935269, 0.0], [0.126295, 9.808333, 0.0], [2.680539, 9.964887, 0.0], [4.299005, -0.014615, 1.463558], [1.588828, 3.858448, 1.463558], [4.143072, 4.015002, 1.463558], [-1.259138, 7.884767, 1.463558], [1.295106, 8.041321, 1.463558], [-1.415071, 11.914385, 1.463558], [2.954693, 4.054115, 0.0], [-0.070759, 7.845654, -0.0], [1.391774, 1.89577, 1.463558], [1.49216, 10.003999, 1.463558], [4.36664, 1.090225, 0.0], [-1.482705, 10.809544, 0.0], [-0.020172, 4.85966, 1.463558], [2.904107, 7.040109, 1.463558]]}}], "superlattice": {"thicknesses_A": {"β-Al₀.₅In₀.₂₅Ga₁.₂₅O₃": 10.7, "β-AlGaO₃": 10.2}, "atoms_held": [2, 5, 9, 12, 16, 19, 22, 25, 29, 32, 36, 39, 44, 47, 50, 53, 58, 61, 64, 67, 71, 74, 78, 81, 85, 88, 93, 96, 100, 103, 107, 110, 113, 116, 121, 124, 127, 130, 135, 138], "structure_before_relaxing_A": {"symbols": ["O", "O", "O", "O", "O", "O", "O", "O", "O", "O", "O", "O", "O", "O", "O", "O", "O", "O", "O", "O", "O", "O", "O", "O", "O", "O", "O", "O", "O", "O", "O", "O", "O", "O", "O", "O", "O", "O", "O", "O", "O", "O", "In", "In", "In", "In", "Ga", "Ga", "Ga", "Al", "Al", "Al", "Al", "Al", "Al", "Al", "Ga", "Ga", "Ga", "Ga", "Ga", "Ga", "Ga", "Ga", "Ga", "Ga", "Ga", "Ga", "Ga", "Ga", "O", "O", "O", "O", "O", "O", "O", "O", "O", "O", "O", "O", "O", "O", "O", "O", "O", "O", "O", "O", "O", "O", "O", "O", "O", "O", "O", "O", "O", "O", "O", "O", "O", "O", "O", "O", "O", "O", "O", "O", "O", "O", "Al", "Al", "Al", "Al", "Al", "Al", "Al", "Al", "Al", "Al", "Al", "Al", "Al", "Al", "Ga", "Ga", "Ga", "Ga", "Ga", "Ga", "Ga", "Ga", "Ga", "Ga", "Ga", "Ga", "Ga", "Ga"], "cell": [[5.809, 0.0, 0.0], [-2.925066, 11.899769, 0.0], [0.0, 0.0, 20.93587]], "positions": [[0.168385, 1.797324, 0.0], [0.168385, 1.797324, 3.05456], [0.168385, 1.797324, 6.10912], [0.168385, 1.797324, 9.16368], [2.676492, 1.885852, 3.05456], [2.676492, 1.885852, 6.10912], [2.676492, 1.885852, 9.16368], [0.101921, 5.971237, 0.0], [0.101921, 5.971237, 3.05456], [0.101921, 5.971237, 6.10912], [0.101921, 5.971237, 9.16368], [2.877726, 6.171885, 3.05456], [2.877726, 6.171885, 6.10912], [2.877726, 6.171885, 9.16368], [0.150433, 9.895926, 0.0], [0.150433, 9.895926, 3.05456], [0.150433, 9.895926, 6.10912], [0.150433, 9.895926, 9.16368], [2.669396, 9.965384, 3.05456], [2.669396, 9.965384, 6.10912], [2.669396, 9.965384, 9.16368], [1.371706, 11.86549, 1.52728], [1.371706, 11.86549, 4.58184], [1.371706, 11.86549, 7.6364], [1.455451, 3.747541, 1.52728], [1.455451, 3.747541, 4.58184], [1.455451, 3.747541, 7.6364], [1.455451, 3.747541, 10.69096], [4.353559, 3.930125, 1.52728], [4.353559, 3.930125, 4.58184], [4.353559, 3.930125, 7.6364], [-1.253435, 7.993791, 1.52728], [-1.253435, 7.993791, 4.58184], [-1.253435, 7.993791, 7.6364], [-1.253435, 7.993791, 10.69096], [1.32142, 8.135084, 1.52728], [1.32142, 8.135084, 4.58184], [1.32142, 8.135084, 7.6364], [-1.465268, 11.826203, 1.52728], [-1.465268, 11.826203, 4.58184], [-1.465268, 11.826203, 7.6364], [-1.465268, 11.826203, 10.69096], [2.962208, 4.046652, 0.0], [2.962208, 4.046652, 3.05456], [2.962208, 4.046652, 6.10912], [2.962208, 4.046652, 9.16368], [-0.058073, 7.921743, 3.05456], [-0.058073, 7.921743, 6.10912], [-0.058073, 7.921743, 9.16368], [1.294874, 1.770727, 1.52728], [1.294874, 1.770727, 4.58184], [1.294874, 1.770727, 7.6364], [1.508386, 10.041201, 1.52728], [1.508386, 10.041201, 4.58184], [1.508386, 10.041201, 7.6364], [1.508386, 10.041201, 10.69096], [4.322955, 0.992035, 0.0], [4.322955, 0.992035, 3.05456], [4.322955, 0.992035, 6.10912], [4.322955, 0.992035, 9.16368], [-1.496774, 10.805532, 3.05456], [-1.496774, 10.805532, 6.10912], [-1.496774, 10.805532, 9.16368], [0.034747, 4.939457, 1.52728], [0.034747, 4.939457, 4.58184], [0.034747, 4.939457, 7.6364], [2.918167, 7.19427, 1.52728], [2.918167, 7.19427, 4.58184], [2.918167, 7.19427, 7.6364], [2.918167, 7.19427, 10.69096], [0.203395, 1.934882, 12.154519], [0.203395, 1.934882, 15.081636], [0.203395, 1.934882, 18.008753], [2.757639, 2.091436, 12.154519], [2.757639, 2.091436, 15.081636], [2.757639, 2.091436, 18.008753], [2.757639, 2.091436, 0.0], [0.047462, 5.9645, 12.154519], [0.047462, 5.9645, 15.081636], [0.047462, 5.9645, 18.008753], [2.836473, 5.935269, 12.154519], [2.836473, 5.935269, 15.081636], [2.836473, 5.935269, 18.008753], [2.836473, 5.935269, 0.0], [0.126295, 9.808333, 12.154519], [0.126295, 9.808333, 15.081636], [0.126295, 9.808333, 18.008753], [2.680539, 9.964887, 12.154519], [2.680539, 9.964887, 15.081636], [2.680539, 9.964887, 18.008753], [2.680539, 9.964887, 0.0], [1.373939, 11.885154, 10.69096], [1.373939, 11.885154, 13.618077], [1.373939, 11.885154, 16.545194], [1.373939, 11.885154, 19.472311], [1.588828, 3.858448, 13.618077], [1.588828, 3.858448, 16.545194], [1.588828, 3.858448, 19.472311], [4.143072, 4.015002, 10.69096], [4.143072, 4.015002, 13.618077], [4.143072, 4.015002, 16.545194], [4.143072, 4.015002, 19.472311], [-1.259138, 7.884767, 13.618077], [-1.259138, 7.884767, 16.545194], [-1.259138, 7.884767, 19.472311], [1.295106, 8.041321, 10.69096], [1.295106, 8.041321, 13.618077], [1.295106, 8.041321, 16.545194], [1.295106, 8.041321, 19.472311], [1.509995, 0.014616, 13.618077], [1.509995, 0.014616, 16.545194], [1.509995, 0.014616, 19.472311], [2.954693, 4.054115, 12.154519], [2.954693, 4.054115, 15.081636], [2.954693, 4.054115, 18.008753], [-0.070759, 7.845654, 12.154519], [-0.070759, 7.845654, 15.081636], [-0.070759, 7.845654, 18.008753], [-0.070759, 7.845654, 0.0], [1.391774, 1.89577, 10.69096], [1.391774, 1.89577, 13.618077], [1.391774, 1.89577, 16.545194], [1.391774, 1.89577, 19.472311], [1.49216, 10.003999, 13.618077], [1.49216, 10.003999, 16.545194], [1.49216, 10.003999, 19.472311], [4.36664, 1.090225, 12.154519], [4.36664, 1.090225, 15.081636], [4.36664, 1.090225, 18.008753], [-1.482705, 10.809544, 12.154519], [-1.482705, 10.809544, 15.081636], [-1.482705, 10.809544, 18.008753], [-1.482705, 10.809544, 0.0], [-0.020172, 4.85966, 10.69096], [-0.020172, 4.85966, 13.618077], [-0.020172, 4.85966, 16.545194], [-0.020172, 4.85966, 19.472311], [2.904107, 7.040109, 13.618077], [2.904107, 7.040109, 16.545194], [2.904107, 7.040109, 19.472311]]}, "structure_after_relaxing_A": {"symbols": ["O", "O", "O", "O", "O", "O", "O", "O", "O", "O", "O", "O", "O", "O", "O", "O", "O", "O", "O", "O", "O", "O", "O", "O", "O", "O", "O", "O", "O", "O", "O", "O", "O", "O", "O", "O", "O", "O", "O", "O", "O", "O", "In", "In", "In", "In", "Ga", "Ga", "Ga", "Al", "Al", "Al", "Al", "Al", "Al", "Al", "Ga", "Ga", "Ga", "Ga", "Ga", "Ga", "Ga", "Ga", "Ga", "Ga", "Ga", "Ga", "Ga", "Ga", "O", "O", "O", "O", "O", "O", "O", "O", "O", "O", "O", "O", "O", "O", "O", "O", "O", "O", "O", "O", "O", "O", "O", "O", "O", "O", "O", "O", "O", "O", "O", "O", "O", "O", "O", "O", "O", "O", "O", "O", "O", "O", "Al", "Al", "Al", "Al", "Al", "Al", "Al", "Al", "Al", "Al", "Al", "Al", "Al", "Al", "Ga", "Ga", "Ga", "Ga", "Ga", "Ga", "Ga", "Ga", "Ga", "Ga", "Ga", "Ga", "Ga", "Ga"], "cell": [[5.809, 0.0, 0.0], [-2.925066, 11.899769, 0.0], [0.0, 0.0, 20.93587]], "positions": [[0.172668, 1.857878, 0.038787], [0.166145, 1.807373, 3.067103], [0.168385, 1.797324, 6.10912], [0.172139, 1.853872, 9.156378], [2.676255, 1.896071, 3.066079], [2.676492, 1.885852, 6.10912], [2.689583, 1.910572, 9.156539], [0.071501, 5.993743, 0.021963], [0.106553, 5.975416, 3.064491], [0.101921, 5.971237, 6.10912], [0.064763, 5.923813, 9.172259], [2.889202, 6.184353, 3.059035], [2.877726, 6.171885, 6.10912], [2.861805, 6.166395, 9.125063], [0.132185, 9.834596, 0.026068], [0.148434, 9.891109, 3.056806], [0.150433, 9.895926, 6.10912], [0.143056, 9.87526, 9.168615], [2.672226, 9.945523, 3.060692], [2.669396, 9.965384, 6.10912], [2.671333, 9.960582, 9.14503], [1.36739, 11.858632, 1.555258], [1.371706, 11.86549, 4.58184], [1.371386, 11.863036, 7.633273], [1.471568, 3.765581, 1.531362], [1.455451, 3.747541, 4.58184], [1.472, 3.752643, 7.648554], [1.529828, 3.806403, 10.79214], [4.372299, 3.926471, 1.523972], [4.353559, 3.930125, 4.58184], [4.348995, 3.918421, 7.654273], [-1.220822, 7.979205, 1.486166], [-1.253435, 7.993791, 4.58184], [-1.252376, 7.992925, 7.640102], [-1.262279, 7.933126, 10.725037], [1.298986, 8.11909, 1.501374], [1.32142, 8.135084, 4.58184], [1.311814, 8.130361, 7.636506], [-1.464868, 11.840917, 1.551313], [-1.465268, 11.826203, 4.58184], [-1.465301, 11.839728, 7.630832], [-1.441614, 11.867847, 10.649825], [2.993632, 4.068671, -0.017047], [2.970438, 4.06305, 3.04869], [2.962208, 4.046652, 6.10912], [2.987087, 4.065943, 9.213765], [-0.063683, 7.915772, 3.046781], [-0.058073, 7.921743, 6.10912], [-0.078474, 7.883245, 9.181472], [1.308247, 1.796298, 1.556735], [1.294874, 1.770727, 4.58184], [1.305628, 1.792703, 7.626396], [1.494092, 10.026406, 1.549317], [1.508386, 10.041201, 4.58184], [1.503654, 10.031979, 7.630198], [1.497297, 10.0197, 10.650302], [4.342672, 1.010744, 0.054557], [4.321573, 1.003975, 3.068054], [4.322955, 0.992035, 6.10912], [4.339303, 1.007941, 9.14197], [-1.500396, 10.801918, 3.063357], [-1.496774, 10.805532, 6.10912], [-1.495238, 10.808925, 9.146459], [0.048531, 4.952088, 1.534416], [0.034747, 4.939457, 4.58184], [0.037373, 4.924616, 7.629013], [2.928223, 7.227856, 1.547484], [2.918167, 7.19427, 4.58184], [2.914548, 7.20463, 7.623282], [2.905009, 7.11246, 10.689485], [0.203694, 1.873653, 12.143145], [0.203395, 1.934882, 15.081636], [0.204127, 1.881233, 18.006445], [2.752157, 2.06514, 12.155685], [2.757639, 2.091436, 15.081636], [2.751702, 2.071524, 18.009504], [2.692139, 1.91462, 0.044851], [0.069701, 6.005329, 12.159865], [0.047462, 5.9645, 15.081636], [0.07536, 6.009686, 17.983135], [2.836208, 5.943763, 12.119957], [2.836473, 5.935269, 15.081636], [2.843007, 5.959912, 18.040046], [2.858594, 6.158756, 0.073532], [0.126743, 9.820656, 12.157023], [0.126295, 9.808333, 15.081636], [0.127687, 9.817195, 17.998605], [2.672893, 9.967227, 12.135154], [2.680539, 9.964887, 15.081636], [2.67849, 9.952082, 18.017458], [2.669329, 9.961418, 0.051741], [1.370684, 11.871951, 10.656772], [1.373736, 11.884358, 13.61516], [1.373939, 11.885154, 16.545194], [1.368767, 11.866616, 19.484312], [1.585404, 3.857975, 13.623424], [1.588828, 3.858448, 16.545194], [1.529825, 3.82082, 19.354817], [4.24503, 3.978203, 10.876169], [4.144237, 4.025915, 13.648687], [4.143072, 4.015002, 16.545194], [4.261671, 3.990588, 19.27721], [-1.262556, 7.886768, 13.622333], [-1.259138, 7.884767, 16.545194], [-1.227926, 7.925941, 19.475344], [1.305435, 8.086388, 10.707414], [1.299275, 8.046661, 13.619728], [1.295106, 8.041321, 16.545194], [1.293887, 8.078473, 19.481175], [1.509995, -0.000772, 13.609318], [1.509995, 0.014616, 16.545194], [1.487016, -0.031546, 19.492901], [2.94932, 4.03222, 12.211489], [2.954693, 4.054115, 15.081636], [2.950498, 4.046444, 17.95773], [-0.0601, 7.879667, 12.170542], [-0.070759, 7.845654, 15.081636], [-0.061695, 7.875348, 17.997563], [-0.046923, 7.901152, 0.01219], [1.344862, 1.827322, 10.652804], [1.385985, 1.871503, 13.607595], [1.391774, 1.89577, 16.545194], [1.349478, 1.831546, 19.486516], [1.493594, 10.013032, 13.613332], [1.49216, 10.003999, 16.545194], [1.492312, 10.014942, 19.493009], [4.354265, 1.069383, 12.132365], [4.36664, 1.090225, 15.081636], [4.355112, 1.078539, 18.019457], [-1.488112, 10.798894, 12.137829], [-1.482705, 10.809544, 15.081636], [-1.488041, 10.802728, 18.006929], [-1.490185, 10.794124, 0.046834], [0.009173, 4.892581, 10.708975], [-0.021362, 4.873106, 13.610417], [-0.020172, 4.85966, 16.545194], [0.017545, 4.92237, 19.445946], [2.903524, 7.034512, 13.607758], [2.904107, 7.040109, 16.545194], [2.921674, 7.133623, 19.465939]]}}, "run_times": ["r²SCAN relaxation of a strained layer in the DFT code, 2 runs (20 atoms): 23 to 96 s each on 16 vCPUs (AMD EPYC, Intel Xeon).", "r²SCAN bands and permittivity of a strained layer in the DFT code, 2 runs (20 atoms): 193 to 376 s each on 16 vCPUs (AMD EPYC).", "r²SCAN, HSE06, dielectric-dependent hybrid and spin–orbit levels of a strained layer in the DFT code, 2 runs (20 atoms): 45 to 109 s each on 16 vCPUs (AMD EPYC).", "r²SCAN relaxation of the superlattice (140 atoms): 137 s on 16 vCPUs (AMD EPYC)."]}